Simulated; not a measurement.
{"formula": "Tb10Mn13C18", "space_group": "I-43m", "property": "magnetic moments under pressure", "method": {"name": "r²SCAN, from cells of slightly less and more volume with the shape and atoms relaxed, at 0 K", "program": "our DFT code", "known_error": "In our tests of r²SCAN on three strongly magnetic metals, the net moment's fall with pressure was within 12% of the measured one in two of them, but three times too small in YFe₂, and in 29 crystals whose d ln m/d ln V was 1 or more, another meta-GGA found no magnetic order in half, and typically differed by a factor of two in the rest; none of those tests used our PAW files with 4f in the core."}, "notes": ["The remaining notes are on the crystal's structure and ground state.", "Tb is calculated as trivalent, with its 4f electrons held in the core, so their moment and levels are left out. Its PAW file is pslibrary's, regenerated with an added f projector that was set by agreement with VASP.", "r²SCAN can give a metal moments that are too large, or that the real one lacks, and can choose the wrong order."], "caution": "The crystal's structure or ground state is in some doubt; see the notes after the results.", "values": {"log_moment_slope_with_log_volume": 2.48, "hydrostatic_bulk_modulus_GPa": 142}, "structure": {"cell": {"a": 10.191}, "sites": [["Tb", "8c", 0.205, 0.205, 0.205], ["Tb", "12d", 0.25, 0.5, 0], ["Mn", "2a", 0, 0, 0], ["Mn", "24g", 0.0781, 0.0781, 0.7377], ["C", "12e", 0.4318, 0, 0], ["C", "24g", 0.2433, 0.2433, 0.4612]], "relaxed_in": "r²SCAN", "starting_structure": "a calculated one from the Materials Project"}, "ground_state": {"method": "r²SCAN", "program": "our DFT code", "energy_above_hull_meV_per_atom": 0, "magnetic_order_without_4f_moments": "ferrimagnetic", "kind_of_order_is_decided_in_this_method": false}, "notes_on_the_results": {"notes": ["With 2% less and more volume (steps of 0.02 in ln V), and the shape and atoms relaxed, in the same magnetic order, the pressure changes by +2.97 and −2.72 GPa, which is a bulk modulus of 142 GPa.", "The integral of the spin density's size, which is 0.76 μB per atom, changes by −5.04% when squeezed and by +4.87% when stretched, so d ln m/d ln V is 2.48. The net moment changes by +0.078 and −0.052 μB per formula unit.", "The remaining notes are on the crystal's structure and ground state.", "The magnetic order is undecided, since most of the net moment is that of Mn spins, alone or in chains or layers, on which the other spins' couplings largely cancel, and no order was obtained that differs only in that these alternate.", "In its magnetic order, a distortion shifts atoms by up to 0.06 Å, which is averaged out in the structure that is given."]}, "run_times": {"this_property": ["Our DFT code, r²SCAN relaxation in a fixed cell, 5 runs (41 atoms, 6×6×6 k-mesh, spin-polarised): from 2.6 min (1 step) to 8.7 min (7 steps) on 16 vCPUs (AMD EPYC), summing to 29 min."]}}